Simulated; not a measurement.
{"formula": "YSeS", "space_group": "Immm", "property": "large polarons", "method": {"name": "r²SCAN, by Fröhlich's model and Feynman's solution of it, from the band masses, the Born charges and the vibrations at Γ", "program": "dft", "known_error": "In our tests on six simple semiconductors and halides, the electrons' coupling lay within 20% of the value that follows from measurements in five (listed by Devreese, arXiv:cond-mat/0004497) and was half of it in CuCl (whose measured phonon we took from memory), and holes, edges of d or f bands and compounds of Pb, Bi or Po weren't tested."}, "notes": ["Spin–orbit coupling is left out. Where an edge is made of the levels of Se, other than s levels, it can change that carrier's mass severalfold, and the other values change with the mass.", "Masses are in electron masses, at the polar phonons' energy from each band edge, and α is the Fröhlich coupling. The model leaves out short-range forces, which can trap a carrier whatever its α.", "Here k is in the reciprocal vectors of the cell that is given."], "caution": "Some of these results are doubtful; see the notes after them.", "structure": {"cell": {"a": 4.036, "b": 5.431, "c": 13.13}, "sites": [["Y", "4i", 0, 0, 0.3449], ["Se", "4g", 0, 0.2801, 0], ["S", "4j", 0.5, 0, 0.2116]], "relaxed_in": "r²SCAN", "starting_structure": "a calculated one from the Alexandria database"}, "values": {"electron_frohlich_coupling": null, "electron_polaron_binding_meV": null, "electron_polaron_mass_m_e": null, "hole_frohlich_coupling": null, "hole_polaron_binding_meV": null, "hole_polaron_mass_m_e": null, "mean_longitudinal_polar_phonon_meV": null}, "ground_state": {"method": "r²SCAN", "program": "dft", "energy_above_hull_meV_per_atom": 16, "magnetic_order": "none"}, "notes_on_the_results": {"notes": ["A vibration at Γ is imaginary, at 96i cm⁻¹, so the crystal would distort. That vibration's kinetic energy is 100% Se.", "ε∞ is 7.09. What follows is for the undistorted crystal, and leaves out any vibration that stays imaginary with the long wave's own field. By the others, 1/ε∞ − 1/ε₀, as a mean over directions, is 0.0784. The longitudinal polar modes that screen most lie between 14 and 39 meV. Of all this, only ε∞ counts as a value.", "Electrons, at a point near k = (0, 0.5, 0): the conductivity mass is 0.27, and α uses ⟨√m⟩² = 0.64. Summed over the polar modes, α is 1.52, and with a mean phonon of 28 meV the length √(ħ/2mω) is 14.5 Å. The polaron is bound by 44.0 meV, and its mass is 0.46. With the band's anisotropy, the coupling is taken to add to the polaron's mass as α = 2.66 would in a round band. By direction and band, the masses run from about 0.094 to 4.3 or more, so one mass stands for them only roughly. None of these numbers for the electrons counts as a value, since the crystal would distort.", "Holes, at the zone-boundary point k = (0, 0, 1): the conductivity mass is 0.80, and α uses ⟨√m⟩² = 1.4. Summed over the polar modes, α is 1.99, and with a mean phonon of 29 meV the length √(ħ/2mω) is 9.8 Å. The polaron is bound by 59.2 meV, and its mass is 1.3. With the band's anisotropy, the coupling is taken to add to the polaron's mass as α = 2.58 would in a round band. By direction and band, the masses run from about 0.42 to 29 or more, so one mass stands for them only roughly. None of these numbers for the holes counts as a value, since the crystal would distort.", "With so narrow a calculated gap, ε∞ and a light band's mass can be far off, and the polarons' values with them.", "The remaining notes are on the crystal's structure and ground state.", "An estimate puts this formula's other structure higher. It rests on a stored DFT result in the DFT code's r²SCAN+rVV10, shifted by a fit to the scale of the DFT code's r²SCAN. Only the shift depends on a structure that a learned potential relaxed.", "At its size, the gap in r²SCAN is typically 20 to 40% too narrow, by our tests, and can be under half the real one."]}, "run_times": {"this_property": ["r²SCAN DFPT Γ-point phonons, permittivity and Born charges with their ground state (6 atoms, 200 k-points, 1,600-point k-mesh for the density and further k-points of its own for the field's response): 44 s on 16 vCPUs (AMD EPYC).", "r²SCAN single point with band energies, 3 runs (6 atoms, 200 k-points): from 7 s (bands at 1 k-point) to 14 s (bands at 197 k-points) on 4 vCPUs (AMD EPYC), summing to 30 s.", "Together these used 14 vCPU-minutes."]}}